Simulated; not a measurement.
{"film": "amorphous In–Ga–Zn oxide (In:Ga:Zn = 1:3:2)", "defect": "one added H", "method": "Plane-wave PAW DFT in VASP 6.6.1, with the potentials In_d, Ga_d_GW, Zn, O and H, at 450 eV, in a periodic amorphous cell of about 72 metal atoms, made self-consistent at the one k-point (¼, ¼, ¼). Each run begins with a rough one in PBEsol, which in a charged cell gives a BRMIX warning, as it starts from neutral atoms. Every run is a single point at a structure that r²SCAN relaxed in our DFT code, in a cell that a learned potential had quenched. A defect's structure is a minimum from a search about one site. It needn't be the lowest there, nor its charge the stable one. The cell has one defect for about 100 O, and a uniform background cancels any charge. Its O are matched to the perfect film's by the least movement, which also names any vacant site, and a distance from the defect is from the nearest of that site and its H. r²SCAN and LAK are meta-GGAs, and HSE06 is a screened hybrid. A shift is a core electron's binding energy, as XPS sees it, less its element's mean in the perfect cell. An initial-state shift has no hole, and is that of the depth of r²SCAN's 1s level, for the metals too. A shift with the hole comes from the cost in total energy of taking an electron from one atom's O 1s, In 3d, Ga 2p or Zn 2p shell and out of the cell, while the valence electrons relax, without spin, and the atoms and the other core electrons are held. That cost less the 1s level's depth is set against its mean over eight O, or two atoms of that metal, drawn at random from the perfect cell, and the difference is added to the initial-state shift. A defect's cell is aligned with the perfect one on the levels of the half of the atoms that lie furthest from the defect. The atoms described are any hydroxyl's O, the nearest metal to any H on metal and, where electrons are trapped, the nearby metal or pair of metals whose spheres gain most s electrons in r²SCAN. Beside an H, those must also match the metals that hold the electrons in our DFT code. If that leaves no O or no metal, the most changed one is added, which is that within 4 Å whose 1s level the defect moves most, up or down. In, Ga and Zn count as bonded to O within 2.65, 2.35 and 2.5 Å, and to H within 2.45, 2.2 and 2.25, and H to O within 1.3.", "film's_making": "The film is modelled by 8 cubic, periodic and stoichiometric cells of 168 atoms, with no surface and no hydrogen of their own. A learned potential cooled each from a melt, at 10 K/ps from 1,900 to 700 K, at no pressure. r²SCAN relaxed the cells to zero pressure, though a cube keeps a shear stress of about 1 GPa, and aged them: it put a vacancy (neutral, and +2) or a proton at each O, or a hydride beside each metal atom, relaxed, undid that and relaxed again, and kept any form that was over 0.04 eV lower with no O–O or metal–metal bond. A wider search can still find lower ones. A sputtered or ALD film isn't made so, and its structure may differ.", "known_errors": "An initial-state shift can have the wrong sign beside a defect: in our first 450 or so defects, r²SCAN's hole added 0.4 to 1.0 eV at a hydroxyl, and took 0.3 to 1.0 eV from a metal with trapped electrons, 0.2 ± 0.1 from a hydride's metal and 0.1 ± 0.2 from an O beside a vacancy. Beside a charged defect that was alone, with no free carriers, the shifts would be roughly 0.2 eV higher for each positive charge and lower for each negative one, which can be 100% of them, and that isn't added. The few drawn atoms leave the zero of the shifts with a hole unsure by about 0.04 eV, or 8% of a shift of 0.5 eV. In five defects' cells, a cutoff of 600 eV or four k-points moved r²SCAN's shifts by at most 0.01 eV, or 2% of their mean size. Between gases, such shifts were within about 5% of those of PySCF with all electrons, though each metal had only two or three gases. No larger cell was tried, and no second code has repeated a film.", "lab_check": "Against hydroxyls' measured O 1s shifts in eight crystalline hydroxides and oxyhydroxides, r²SCAN's were 14% (0.16 eV) off on average, mostly too small, which passes our bar of 25%. LAK's and HSE06's were 12% off. In amorphous InGaZnO₄, ZnGa₂O₄ and ZnAl₂O₄, seven separations of O 1s from a metal's line, less the same in that metal's own oxide, were 92% (0.23 eV) off in r²SCAN, which misses that bar, though the sources themselves scatter by 0.1 to 0.3 eV. The shifts of metal–metal bonds in GaSe and InSe had the right sign and were 33% too small, but are too few for a test. No shift at a vacancy or a hydride was checked.", "series": "XPS shifts: added H atoms in amorphous In–Ga–Zn oxide (In:Ga:Zn = 1:3:2)", "cell": {"name": "cell 7, site 104", "atoms_with_no_defect": "In12 Ga36 Zn24 O96", "side_Å": 12.93, "film's_density_g/cm³": 5.48}, "charge": "+1", "hydrogen_is": "a hydroxyl", "atoms_within_4_Å_of_the_defect_or_described_below,_by_their_numbers_in_this_cell,_xyz_in_Å": "H 168: 0.00 0.00 0.00; O 109: -0.17 -0.50 0.82; O 151: 0.52 1.52 -1.47; Ga 42: -2.04 -0.87 0.89; Zn 66: 1.61 -1.36 1.25; O 122: 1.34 -1.29 -1.60; O 129: -2.62 -0.09 -0.70; O 95: 1.30 1.72 1.88; O 148: -1.46 2.48 0.54; Ga 27: 1.61 0.32 -2.44; In 0: -0.54 1.17 2.69; In 3: 0.91 2.85 0.20; Ga 37: -0.07 -2.28 -2.26; O 81: -2.44 0.41 2.13; Ga 47: -2.81 1.78 -0.59; O 104: -0.89 -3.26 -0.93; O 126: 3.31 -1.20 0.27; O 76: -1.38 -1.21 -3.02; O 91: 1.01 -3.25 1.35; Ga 19: -0.51 2.78 -2.41; O 103: -2.52 -2.52 1.48; O 102: 2.30 -0.92 3.02; Ga 13: -3.07 -1.05 -2.26", "atoms": [{"line": "O 1s of atom 109", "is": "a hydroxyl's O", "neighbours_(and_how_many_O_each_metal_has)": "Ga at 1.91 Å (4 O), Zn at 2.02 Å (4 O), In at 2.53 Å (5 O); H at 0.975 Å", "from_the_defect_Å": 0.98, "in_the_perfect_film": "Ga at 1.81 Å (4 O), Zn at 1.89 Å (4 O), In at 2.17 Å (5 O)", "moved_from_there_Å": 0.34, "initial-state_shift_in_r²SCAN_eV": 1.24, "of_which_the_change_from_the_perfect_film_eV": 2.05, "shift_with_the_hole_eV": {"r²SCAN": 1.9, "LAK": 2.03, "HSE06": 1.92}}, {"line": "Ga 2p of atom 42", "is": "the most changed metal within 4 Å", "neighbours": "O at 1.81, 1.82, 1.87 and 1.91 Å; nearest metal Zn at 3.08 Å", "from_the_defect_Å": 2.39, "in_the_perfect_film": "O at 1.81, 1.85, 1.85 and 1.90 Å; nearest metal In at 2.93 Å", "moved_from_there_Å": 0.12, "initial-state_shift_in_r²SCAN_eV": 0.46, "of_which_the_change_from_the_perfect_film_eV": 0.71, "shift_with_the_hole_eV": {"r²SCAN": 0.51, "LAK": 0.52, "HSE06": 0.54}}], "other_atoms_within_4_Å": {"columns": "the atom (and its neighbours), its distance from the defect in Å, its initial-state shift in r²SCAN, and the change in that from the perfect film, in eV", "rows": ["O 151 (InGa2) 2.18 0.44 0.28", "Zn 66 (4 O) 2.45 0.06 0.50", "O 122 (Ga3) 2.46 0.02 0.04", "O 129 (Ga3) 2.71 0.73 0.27", "O 95 (In2Zn) 2.86 0.08 0.39", "O 148 (InGa2) 2.93 0.34 0.16", "Ga 27 (4 O) 2.94 -0.13 0.09", "In 0 (5 O) 2.98 0.09 0.58", "In 3 (6 O) 3.00 0.69 0.14", "Ga 37 (4 O) 3.21 0.06 0.03", "O 81 (InGaZn) 3.26 -0.10 0.51", "Ga 47 (4 O) 3.38 0.38 0.11", "O 104 (Ga2Zn) 3.51 0.22 0.05", "O 126 (Ga2Zn) 3.53 -0.19 0.11", "O 76 (Ga3) 3.54 0.59 0.05", "O 91 (InGaZn) 3.66 0.18 0.23", "Ga 19 (4 O) 3.71 0.36 0.14", "O 103 (Ga2Zn) 3.86 0.51 0.24", "O 102 (Zn4) 3.91 -0.03 0.23", "Ga 13 (4 O) 3.95 0.07 0.12"]}, "initial-state_shifts_in_r²SCAN_of_the_cell's_95_O_other_than_a_hydroxyl's": {"mean_change_from_the_perfect_film_of_the_12_within_4_Å_eV": 0.21, "greatest_eV": {"here": 0.92, "at_the_same_sites_in_the_perfect_film": 0.91}, "number_over_+0.8_eV": {"here": 2, "at_the_same_sites_in_the_perfect_film": 1}}, "rough_addition_to_the_shifts_beside_the_defect_if_it_were_alone,_with_no_background_or_free_carriers,_as_a_point_charge_in_the_film's_calculated_static_permittivity_eV": 0.23, "mean_seconds_for_one_hole_on_16_vCPUs,_with_the_last_two_starting_from_r²SCAN's_orbitals": {"the start in PBEsol": 246, "r²SCAN": 417, "LAK": 380, "HSE06": 2364}, "run_times": ["r²SCAN ground state, with core levels and field gradients, in VASP, 2 runs (168 to 169 atoms): 751 to 778 s each on 16 vCPUs (Intel Xeon).", "single points with a core hole in r²SCAN, then LAK, then HSE06, in VASP, 2 runs (169 atoms): 3,342 to 3,477 s each on 16 vCPUs (AMD EPYC, Intel Xeon).", "LAK ground state, with core levels and field gradients, in VASP (169 atoms): 655 s on 16 vCPUs (Intel Xeon).", "HSE06 ground state, with core levels and field gradients, in VASP (169 atoms): 2,593 s on 16 vCPUs (Intel Xeon)."]}